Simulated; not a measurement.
{"formula": "GdCuO2", "space_group": "R-3m", "property": "relaxed structure and formation energy", "method": {"name": "r²SCAN", "program": "dft", "known_error": "On oxides and halides in our tests, it missed measured formation enthalpies by 0.07 eV per atom and volumes by 1% on average. Its competing phases and elements may have used any of our builds. Put on one zero, their energies agreed within 0.13 meV per atom in nine of ten, but about one magnetic run in fifty ended in another state."}, "notes": ["A learned potential took the relaxation's first steps, and DFT finished it. No distortion of lower symmetry was looked for, except any that an order of spins or orbitals brings, so the crystal may be unstable against one.", "The hull is built from a list of measured and predicted phases of these elements, in the same method. Most of those were relaxed by a learned potential and then loosely by DFT, which in a few left the potential's cell as it was.", "In our tests the cohesive energies of 22 transition metals missed by 0.4 eV per atom on average, and a compound carries its elements' errors in proportion.", "The formation energy is relative to ferromagnetic hcp Gd, fcc Cu and O₂ molecules.", "r²SCAN binds monovalent Cu in oxides too weakly against divalent Cu and the metal, by about 0.1 eV for each Cu atom in our test against measurement. So it makes Cu₂O unstable against CuO and Cu, though the real one is stable.", "Its gap is called direct or indirect in the zone of the magnetic cell, which is twice as large as the crystal's primitive cell and folds its bands.", "The gap in r²SCAN is typically 20 to 30% too narrow, by our tests.", "r²SCAN can choose the wrong magnetic order, or give one to a crystal that really has none."], "structure": {"cell": {"a": 3.612, "c": 16.998}, "sites": [["Gd", "3a", 0, 0, 0], ["Cu", "3b", 0, 0, 0.5], ["O", "6c", 0, 0, 0.3939]], "relaxed_in": "r²SCAN", "before_relaxation": {"source": "a calculated one, made by putting other elements into a structure from the Materials Project or the Crystallography Open Database and relaxing it with the learned potential PET-OMat", "space_group": "R-3m", "cell": {"a": 3.628, "c": 17.163}, "sites": [["Gd", "3a", 0, 0, 0], ["Cu", "3b", 0, 0, 0.5], ["O", "6c", 0, 0, 0.3937]]}}, "values": {"formation_energy_eV_per_atom": -2.497, "energy_above_hull_meV_per_atom": 22, "cohesive_energy_eV_per_atom": 5.9, "band_gap_eV": 2.92, "gap_is_direct": false, "least_direct_gap_eV": 2.96, "density_g_per_cm3": 6.56, "volume_Å3_per_atom": 16.0, "magnetic_order": "antiferromagnetic", "kind_of_order_is_decided_in_this_method": true, "net_moment_μB_per_formula_unit": 0.0, "dimensions_of_bonding": 3, "is_polar": false, "nearest_neighbours_Å": {"Cu–O": 1.8, "Gd–O": 2.33}, "neighbours": {"Gd": "6 O at 2.33 Å [GdO₆ octahedron, angles 78 to 102°]", "Cu": "2 O at 1.80 Å (180° apart)", "O": "1 Cu at 1.80 Å and 3 Gd at 2.33 Å"}, "shortest_distances_of_other_pairs_Å": {"Gd–Cu": 3.52, "Gd–Gd": 3.61, "Cu–Cu": 3.61}, "lowest_mixture_of_other_formulas": [{"formula": "Gd2O3", "space_group": "Ia-3", "share_of_atoms": 0.625, "formation_energy_eV_per_atom": -3.722, "structure_is_from": "the Materials Project"}, {"formula": "CuO", "space_group": "C2/c", "share_of_atoms": 0.25, "formation_energy_eV_per_atom": -0.771, "structure_is_from": "the Materials Project"}, {"formula": "Cu", "share_of_atoms": 0.125}], "energy_above_that_mixture_meV_per_atom": 22}, "notes_on_the_results": {"notes": ["Through its 6 O, Gd shares edges with 6 Gd. That count leaves out Cu.", "Another structure of this formula, one built by analogy in space group P6_3/mmc, lies 1 meV per atom below the crystal, which counts as a tie, and has nearly the same volume.", "The relaxed crystal is itself among the listed phases, one built by analogy."]}, "run_times": {"relaxation_and_ground_state": ["r²SCAN single point, 12 runs (spin-polarised): from 5 s (4 atoms, 196 k-points) to 29 s (8 atoms, 392 k-points) on 4 vCPUs, summing to 2.3 min.", "r²SCAN relaxation (4 atoms, 196 k-points, spin-polarised, 6 steps): 12 s on 4 vCPUs (Intel Xeon Platinum 8259CL).", "r²SCAN single point with band energies, 3 runs (8 atoms, 392 k-points, spin-polarised): from 21 s (bands at 30 k-points) to 49 s (bands at 142 k-points) on 4 vCPUs, summing to 98 s.", "Together these used 16 vCPU-minutes."]}}